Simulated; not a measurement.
{"formula": "GaAlN2", "space_group": "P-4m2", "property": "band gap", "method": {"name": "HSE06, without phonons or spin–orbit coupling, but for the values that name the coupling", "program": "dft"}, "caution": "The crystal's structure or ground state is in some doubt; see the notes after the results.", "values": {"band_gap_eV": 4.17, "gap_type": "direct", "valence_top_at": "Γ", "conduction_bottom_at": "Γ", "least_direct_gap_eV": 4.17, "band_gap_with_spin_orbit_eV": 4.16}, "structure": {"cell": {"a": 3.139, "c": 4.423}, "sites": [["Ga", "1a", 0, 0, 0], ["Al", "1c", 0.5, 0.5, 0.5], ["N", "2g", 0, 0.5, 0.2609]], "relaxed_in": "r²SCAN", "starting_structure": "a calculated one from the Open Quantum Materials Database"}, "ground_state": {"method": "r²SCAN", "program": "dft", "energy_above_hull_meV_per_atom": 16, "band_gap_eV": 3.37, "magnetic_order": "none"}, "notes_on_the_results": {"notes": ["The gap with spin–orbit coupling is HSE06's, less the 0.01 eV that the coupling takes from the gap in r²SCAN on this structure.", "The remaining notes are on the crystal's structure and ground state.", "Another structure of this formula, one from the Materials Project in space group P3m1, lies 8 meV per atom below the crystal."], "on_the_method": {"known_error": "In our tests on crystals other than halides to which it gave 4 to 6 eV, HSE06 missed 14 measured band gaps by 0.4 eV on average, nearly always too narrow, and 28 edges of absorption by as much, either way."}}, "run_times": {"this_property": ["HSE06 single point with band energies (4 atoms, 108 k-points, bands at 1 k-point): 5 s on 16 vCPUs (AMD EPYC).", "r²SCAN+SOC single point with band energies (4 atoms, 192 k-points, with a search for the band edges over many further k-points): 7 s on 4 vCPUs (AMD EPYC).", "Together these used 1.8 vCPU-minutes.", "Of these, the runs added for a study of the band edges with spin–orbit coupling (methods run: r²SCAN+SOC) used 28 vCPU-seconds.", "A calculation may also rest on runs that weren't added for it."]}}